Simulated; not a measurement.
{"formula": "C16H12N2O", "space_group": "P-1", "property": "effective masses", "method": {"name": "r²SCAN+rVV10 without spin–orbit coupling or phonons, as the bare bands' conductivity masses, averaged over each edge's carriers at 300 K", "program": "The DFT code and BoltzTraP2 26.3.1"}, "notes": ["A carrier's mass is the harmonic mean over directions.", "The distance to the next band is the least at one k-point, among the states within 0.1 eV of the edge.", "A density-of-states mass gives the effective density of states at 300 K, and can lie under the conductivity mass where a band isn't parabolic.", "Coordinates of k are in the reciprocal axes of the conventional cell.", "The remaining notes are on the crystal's structure and ground state.", "In a crystal of molecules, the gap in r²SCAN+rVV10 was typically 35 to 45% narrower than by G₀W₀ in our tests."], "caution": "Some of these results are doubtful; see the notes after them.", "values": {"electron_mass_mₑ": 2.8, "electron_masses_by_direction_mₑ": {"at 28° from [110]": 1.6, "at 23° from [1−10]": 2.5, "at 2° from c": 31}, "electron_density_of_states_mass_mₑ": 2.9, "effective_density_of_conduction_states_at_300_K_per_cm3": 1.2e+20, "conduction_bottom_at": "zone-boundary point k = (0, 0.5, 0)", "distance_to_the_next_conduction_band_eV": 0.04, "hole_mass_mₑ": 13, "hole_masses_by_direction_mₑ": {"at 8° from a": 6.2, "at 24° from the normal to the ac plane": 22, "at 13° from [011]": 31}, "hole_density_of_states_mass_mₑ": 7.7, "effective_density_of_valence_states_at_300_K_per_cm3": 5.4e+20, "valence_top_at": "zone-boundary point k = (0.5, 0.5, 0.5)", "distance_to_the_next_valence_band_eV": 0.01}, "structure": {"cell": {"a": 3.912, "b": 11.227, "c": 13.583, "alpha": 85.51, "beta": 88.33, "gamma": 84.05}, "sites": [["C", "2i", 0.0105, 0.2849, 0.3494], ["C", "2i", 0.0262, 0.7262, 0.4738], ["C", "2i", 0.0476, 0.7855, 0.0179], ["C", "2i", 0.0547, 0.2973, 0.1649], ["C", "2i", 0.0686, 0.3337, 0.4384], ["C", "2i", 0.1081, 0.6255, 0.9084], ["C", "2i", 0.1201, 0.1389, 0.0554], ["C", "2i", 0.148, 0.8211, 0.646], ["C", "2i", 0.1591, 0.6674, 0.9998], ["C", "2i", 0.1744, 0.1798, 0.1471], ["C", "2i", 0.2235, 0.4503, 0.2577], ["C", "2i", 0.2312, 0.8737, 0.5544], ["C", "2i", 0.3336, 0.548, 0.2549], ["C", "2i", 0.374, 0.1191, 0.7528], ["C", "2i", 0.4391, 0.6589, 0.2503], ["C", "2i", 0.4702, 0.2404, 0.754], ["H", "2i", 0.02, 0.3096, 0.596], ["H", "2i", 0.0925, 0.8171, 0.0893], ["H", "2i", 0.1096, 0.122, 0.7272], ["H", "2i", 0.1913, 0.4157, 0.4391], ["H", "2i", 0.1943, 0.5337, 0.8933], ["H", "2i", 0.2133, 0.0472, 0.0413], ["H", "2i", 0.2058, 0.8642, 0.7109], ["H", "2i", 0.2886, 0.6081, 0.0568], ["H", "2i", 0.3025, 0.1204, 0.2044], ["H", "2i", 0.3212, 0.9065, 0.3644], ["H", "2i", 0.3512, 0.9567, 0.5512], ["H", "2i", 0.3732, 0.0773, 0.8287], ["O", "2i", 0.397, 0.9555, 0.3043], ["N", "2i", 0.108, 0.3427, 0.2591], ["N", "2i", 0.1729, 0.8292, 0.4687]], "relaxed_in": "r²SCAN+rVV10", "starting_structure": "a measured one from the Crystallography Open Database"}, "ground_state": {"method": "r²SCAN+rVV10", "program": "dft", "energy_above_hull_meV_per_atom": 333, "magnetic_order": "none"}, "notes_on_the_results": {"on_the_method": {"known_error": "We have no test on crystals of molecules or on bands as narrow as its holes', whose masses depend strongly on the functional, and whose real carriers often hop as small polarons."}}, "run_times": {"this_property": ["r²SCAN+rVV10 single point with band energies, 6 runs (62 atoms, 16 k-points): from 5 s (bands at 1 k-point) to 79 s (bands at 320 k-points) on 16 vCPUs, summing to 3.6 min.", "BoltzTraP2, band interpolation and Boltzmann transport (62 atoms, 6 bands, 408 irreducible k-points): 5 s on 4 vCPUs (AMD EPYC).", "Together these used 59 vCPU-minutes."]}}